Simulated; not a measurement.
{"formula": "Y3RhIr2InSn2", "space_group": "Amm2", "property": "Mössbauer parameters", "of": {"nucleus": "119Sn"}, "method": {"name": "r²SCAN", "program": "dft", "known_error": "In our tests its isomer shifts missed 27 measured ones by 0.12 mm/s on average, and its splittings were typically a quarter off, and too large for tin(II)."}, "notes": ["The parameters are for atoms at rest. Velocities are for the γ ray of 23.87 keV. The splitting has the sign of eQVzz, for the excited level's tabulated quadrupole moment Q of −132 mb (Stone, IAEA, INDC(NDS)-0833, 2021).", "The isomer shift is against CaSnO₃ or SnO₂, from the density at the nucleus by a straight line that is fitted to the measured shifts of 27 sites. How well it ranks similar crystals hasn't been tested.", "Spin–orbit coupling is left out, which can move the gradients at and beside Ir, In and Sn. In our tests it moved some heavy elements' by next to nothing, and Bi's in Bi₂Se₃ by over half.", "Where the asymmetry is near 1, the signs and Vzz's axis say little."], "structure": {"cell": {"a": 3.852, "b": 13.015, "c": 7.554}, "sites": [["Y", "2a", 0, 0, 0], ["Y", "4d", 0, 0.2041, 0.388], ["Rh", "2a", 0, 0, 0.5977], ["Ir", "4e", 0.5, 0.1684, 0.0882], ["In", "2b", 0.5, 0, 0.3321], ["Sn", "4e", 0.5, 0.1291, 0.7207]], "relaxed_in": "r²SCAN", "starting_structure": "a calculated one from the Open Quantum Materials Database"}, "values": {"sites": {"Sn": {"isomer_shift_mm_per_s": 1.67, "quadrupole_splitting_mm_per_s": 0.26, "Vzz_1e21_V_per_m2": -2.78, "asymmetry": 0.83, "Vzz_axis": "at 80° to its shortest bond (to Rh)"}}}, "ground_state": {"method": "r²SCAN", "program": "dft", "energy_above_hull_meV_per_atom": 4, "magnetic_order": "none"}, "notes_on_the_results": {"notes": ["By Löwdin's projections, Sn's valence shell holds 1.33 s and 2.86 p electrons, of which the p orbital along the axis of Vzz holds 0.99 electrons, and the two across it 0.93 each on average. These counts move charge from anions to cations, so they compare only between sites with like neighbours, and to about 0.03 electron. In our tests an imbalance of under 0.2 electron followed the gradient poorly. In a few test crystals an s electron was worth about +3.6 mm/s of shift, and a p electron −0.4."]}, "run_times": {"this_property": ["r²SCAN single point with electric field gradients, 2 runs (9 atoms): 22 s (1,056 k-points) and 35 s (2,112 k-points) on 16 vCPUs (AMD EPYC).", "r²SCAN single point (9 atoms, 480 k-points): 50 s on 4 vCPUs (AMD EPYC).", "Together these used 19 vCPU-minutes."]}}